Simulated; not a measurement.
{"material": "amorphous SiO₂/largely crystalline HfO₂ with an oxide layer of 75% Rb and 25% Ga", "family": "dipole layers between amorphous silica and largely crystalline hafnia", "design": {"dopant": "Ga", "codopant": "Rb", "share": 75}, "added_cations_1e14_per_cm2": {"Ga": 1.81, "Rb": 5.44}, "method": "Learned potentials made this structure. NEP89 quenched the two films, and PET-MAD relaxed them, and then, with every mass set to 25 u, melted the middle of the stack at 5000 K, held it at 3200 K for 4.5 ps, cooled it to 1400 K in 9 ps and then to 100 K, and relaxed it. r²SCAN at 500 eV (PAW, Γ point, dipole correction) then relaxed it for up to 12 steps, towards 0.12 eV/Å. Atoms tagged 0 stayed where the potentials put them, and those tagged 2 moved as one body. The undoped stacks' and crystalline oxides' values were calculated beforehand in the DFT code, with the same PAW files. A threshold shift is the vacuum step of a blank, which is the same stack with a layer of HfO₂, less this stack's.", "check_against_measurements": "This method missed its check: for six elements, differences between mean shifts were 0.32 V off, where 0.25 was allowed and predicting no change gives 0.44. That supports a large change's direction, and not its size. The other quantities are unchecked. No measured shift was compared for Ga. No measured shift was compared for Rb.", "limits": "There is no silicon channel, gate metal or fixed charge, and the layer was put at the interface by hand. The potentials have no explicit long-range electrostatics. PET-MAD's energies favour large dipoles more than r²SCAN's do, so it probably exaggerates differences between layers. The slab's free faces can set its gap. The melt's height is fixed by an assumed volume for each oxide, which the added thickness mostly repeats.", "note": "This is one small glass. Its step scatters from glass to glass by 0.6 to 1.2 V, depending on the layer, so only the mean of many is a prediction. A state's shares are as the DFT code divides it among the atoms, and another division would give other shares.", "zero_of_the_shifts": "The blank only adds HfO₂ to HfO₂, which should shift nothing, yet its vacuum step lies 0.26 ± 0.05 V from that of the stack with no layer, for an unknown cause. So the zero of these shifts is unsure by about that much, and those from the blank were mostly more negative than the measured ones.", "threshold_shift_of_all_cells_V": {"mean": -1.394, "standard_error": 0.114, "cells": 125, "mean_from_the_stack_with_no_layer": -1.127}, "r2SCAN": {"vacuum_step_hafnia_less_silica_eV": -0.806, "slab_gap_eV": 3.196, "highest_filled_state_shares": {"Si": 0.05, "O": 0.94, "Hf": 0.0, "Rb": 0.0, "Ga": 0.0}, "lowest_empty_state_shares": {"Si": 0.03, "O": 0.52, "Hf": 0.17, "Rb": 0.23, "Ga": 0.04}, "threshold_shift_V": -0.81, "largest_force_left_eV_per_angstrom": 0.08, "dopants": {"Ga": {"effective_coordination_number": 3.87, "oxygen_bond_angstrom": 1.831, "share_of_its_oxygens_on_Si": 0.43, "share_of_its_oxygens_on_Hf": 0.57}, "Rb": {"effective_coordination_number": 6.65, "oxygen_bond_angstrom": 2.981, "share_of_its_oxygens_on_Si": 0.62, "share_of_its_oxygens_on_Hf": 0.47}}, "Si_O_Si_bridges": 45, "oxygens_on_one_Si": 7, "O_O_bonds": 0}, "structure_from_the_learned_potentials": {"cell_angstrom": [10.5, 10.5, 29.0], "elements": "Si O Si O O O O O O Si O O O O Si Si O Si O Si O O O O Si O Si Si O O Si O O Si Si Si O O O Si O Si O O O Si Si Si Si O O O O O O O O O O O Si Si O O Si O O Si O O O O Hf O O O O O O O O O O O Hf Hf Hf O Hf O O O O O Hf Hf O O Hf O Hf O O O Hf O O O O Hf Hf O O Hf O O O O Hf Hf O O Hf Hf O O Hf O O Hf O O O Hf Hf O O O Hf O Hf O Hf O O Rb Rb O Ga Ga O Rb Rb O O Rb Rb O", "tags": "11101010110010101110000110000110000010011010110111100110111000100001110011112122211211121222111221212222121122212221211121121112211112211221222211111111111111", "positions_angstrom": [[6.271, 3.007, 13.868], [3.582, 0.831, 11.566], [3.305, 9.676, 11.448], [9.895, 1.526, 6.153], [3.57, 1.02, 15.016], [2.95, 8.216, 5.431], [1.787, 9.445, 12.02], [3.954, 6.67, 8.856], [5.983, 4.504, 14.438], [0.65, 0.124, 12.042], [7.539, 0.433, 5.385], [5.524, 9.154, 5.356], [1.148, 5.186, 12.076], [8.316, 4.594, 7.797], [9.154, 8.984, 10.734], [4.426, 3.384, 8.679], [9.912, 3.416, 11.435], [7.242, 4.486, 8.986], [0.616, 0.872, 10.602], [0.412, 2.685, 6.696], [1.203, 8.597, 7.342], [1.874, 0.763, 8.321], [1.94, 2.366, 6.28], [7.307, 5.961, 9.695], [8.461, 6.177, 10.816], [10.326, 4.081, 6.131], [7.068, 9.426, 5.826], [8.041, 10.284, 8.426], [0.317, 2.795, 8.325], [5.74, 8.361, 9.976], [2.294, 4.772, 13.134], [9.375, 7.399, 7.377], [2.1, 6.208, 6.925], [9.219, 7.242, 5.759], [4.06, 9.236, 6.086], [2.875, 1.327, 7.131], [7.765, 2.912, 13.064], [3.12, 4.274, 8.351], [8.546, 5.795, 5.434], [8.365, 3.666, 11.698], [6.232, 1.978, 15.124], [1.636, 7.568, 6.153], [8.438, 7.692, 11.412], [5.764, 4.244, 8.326], [7.514, 3.463, 10.272], [4.011, 2.418, 11.737], [8.265, 1.59, 6.262], [4.447, 8.268, 9.119], [0.661, 4.608, 10.595], [4.453, 3.004, 10.281], [8.058, 9.99, 10.03], [0.289, 7.352, 5.226], [3.415, 0.221, 6.087], [9.808, 5.574, 10.232], [3.262, 9.098, 9.966], [9.588, 9.929, 8.09], [8.066, 5.255, 12.123], [5.356, 2.42, 12.651], [9.718, 9.79, 12.038], [7.849, 1.303, 7.84], [10.303, 8.498, 8.14], [2.657, 5.803, 8.4], [1.552, 5.683, 9.575], [7.112, 9.356, 7.458], [8.732, 4.411, 6.253], [4.313, 8.902, 7.637], [8.168, 8.371, 5.225], [1.14, 1.884, 9.411], [1.606, 3.184, 10.301], [10.293, 8.331, 9.776], [4.19, 2.051, 7.776], [7.878, 3.098, 5.76], [2.973, 2.535, 19.762], [2.78, 1.498, 18.01], [0.709, 5.865, 20.073], [0.786, 5.922, 17.535], [0.74, 4.235, 23.774], [6.512, 4.593, 17.338], [4.242, 4.235, 23.774], [0.741, 9.484, 23.775], [9.493, 1.826, 21.765], [6.178, 1.808, 18.04], [4.74, 3.423, 19.67], [7.741, 9.483, 23.774], [4.67, 1.67, 16.454], [4.028, 8.309, 16.786], [5.896, 0.166, 19.237], [4.243, 9.484, 23.774], [2.326, 6.415, 19.011], [5.992, 9.801, 21.955], [5.99, 1.828, 21.765], [9.493, 9.801, 21.954], [4.854, 10.106, 17.298], [2.373, 4.325, 18.684], [0.051, 4.317, 18.814], [2.491, 8.333, 23.345], [4.238, 7.044, 23.712], [1.128, 10.258, 16.253], [9.492, 3.084, 23.347], [4.267, 8.866, 12.481], [4.242, 5.669, 22.244], [7.744, 4.234, 23.775], [7.744, 7.042, 23.715], [4.243, 1.794, 23.722], [9.594, 1.463, 19.661], [2.491, 4.553, 21.956], [3.245, 6.178, 16.835], [6.513, 8.788, 19.366], [9.493, 4.548, 21.952], [5.992, 3.084, 23.348], [9.493, 8.333, 23.346], [8.728, 3.267, 19.027], [0.742, 7.042, 23.719], [4.243, 0.422, 22.249], [2.486, 7.079, 21.761], [4.118, 6.199, 19.98], [0.743, 1.793, 23.72], [0.797, 0.248, 20.129], [5.933, 6.941, 19.59], [1.492, 10.432, 18.168], [2.494, 1.831, 21.766], [2.485, 8.472, 18.262], [1.996, 4.468, 16.553], [2.492, 3.086, 23.349], [9.987, 0.404, 18.058], [4.195, 0.646, 20.114], [5.133, 5.395, 16.166], [5.993, 4.551, 21.956], [5.993, 7.077, 21.763], [6.618, 3.639, 19.027], [7.306, 5.534, 19.892], [2.866, 8.711, 15.013], [0.765, 2.796, 19.819], [7.743, 0.419, 22.247], [0.741, 5.671, 22.245], [3.967, 3.651, 16.332], [5.431, 7.061, 17.616], [7.742, 1.792, 23.717], [0.743, 0.421, 22.248], [7.751, 0.636, 20.075], [7.744, 5.668, 22.245], [9.495, 7.076, 21.763], [5.992, 8.334, 23.345], [2.493, 9.805, 21.957], [1.594, 4.567, 14.582], [5.14, 5.943, 11.314], [9.351, 1.234, 15.588], [3.078, 3.452, 12.58], [3.879, 7.706, 13.828], [2.115, 0.009, 14.775], [0.322, 3.466, 16.994], [6.537, 10.292, 12.301], [0.45, 7.494, 13.616], [3.243, 6.088, 13.276], [0.876, 0.732, 13.519], [9.369, 8.269, 19.398], [8.926, 4.77, 15.222], [5.091, 7.286, 15.148]]}, "structure_after_r2SCAN": {"cell_angstrom": [10.5, 10.5, 29.0], "elements": "Si O Si O O O O O O Si O O O O Si Si O Si O Si O O O O Si O Si Si O O Si O O Si Si Si O O O Si O Si O O O Si Si Si Si O O O O O O O O O O O Si Si O O Si O O Si O O O O Hf O O O O O O O O O O O Hf Hf Hf O Hf O O O O O Hf Hf O O Hf O Hf O O O Hf O O O O Hf Hf O O Hf O O O O Hf Hf O O Hf Hf O O Hf O O Hf O O O Hf Hf O O O Hf O Hf O Hf O O Rb Rb O Ga Ga O Rb Rb O O Rb Rb O", "tags": "11101010110010101110000110000110000010011010110111100110111000100001110011112122211211121222111221212222121122212221211121121112211112211221222211111111111111", "positions_angstrom": [[6.279, 2.934, 13.725], [3.521, 0.807, 11.449], [3.246, 9.664, 11.365], [9.895, 1.526, 6.153], [3.609, 0.905, 14.763], [2.95, 8.216, 5.431], [1.736, 9.44, 11.959], [3.954, 6.67, 8.856], [5.968, 4.443, 14.226], [0.604, 0.126, 11.965], [7.539, 0.433, 5.385], [5.524, 9.154, 5.356], [1.138, 5.172, 11.977], [8.316, 4.594, 7.797], [9.138, 8.962, 10.723], [4.426, 3.384, 8.679], [9.925, 3.38, 11.331], [7.235, 4.491, 8.97], [0.526, 0.843, 10.518], [0.412, 2.685, 6.696], [1.203, 8.597, 7.342], [1.874, 0.763, 8.321], [1.94, 2.366, 6.28], [7.289, 5.963, 9.681], [8.467, 6.15, 10.781], [10.326, 4.081, 6.131], [7.068, 9.426, 5.826], [8.041, 10.284, 8.426], [0.317, 2.795, 8.325], [5.713, 8.368, 9.976], [2.252, 4.701, 13.031], [9.375, 7.399, 7.377], [2.1, 6.208, 6.925], [9.219, 7.242, 5.759], [4.06, 9.236, 6.086], [2.875, 1.327, 7.131], [7.787, 2.836, 12.957], [3.12, 4.274, 8.351], [8.546, 5.795, 5.434], [8.383, 3.628, 11.624], [6.236, 1.918, 14.981], [1.636, 7.568, 6.153], [8.445, 7.657, 11.396], [5.764, 4.244, 8.326], [7.506, 3.445, 10.223], [3.992, 2.366, 11.678], [8.265, 1.59, 6.262], [4.427, 8.258, 9.11], [0.641, 4.569, 10.526], [4.458, 2.999, 10.257], [8.038, 9.963, 10.022], [0.289, 7.352, 5.226], [3.415, 0.221, 6.087], [9.783, 5.535, 10.156], [3.2, 9.066, 9.895], [9.588, 9.929, 8.09], [8.101, 5.21, 12.082], [5.367, 2.314, 12.533], [9.685, 9.776, 12.029], [7.849, 1.303, 7.84], [10.303, 8.498, 8.14], [2.657, 5.803, 8.4], [1.517, 5.666, 9.524], [7.112, 9.356, 7.458], [8.732, 4.411, 6.253], [4.313, 8.902, 7.637], [8.168, 8.371, 5.225], [1.128, 1.867, 9.392], [1.63, 3.148, 10.274], [10.287, 8.322, 9.771], [4.19, 2.051, 7.776], [7.878, 3.098, 5.76], [2.874, 2.448, 19.472], [2.711, 1.433, 17.696], [0.627, 5.812, 19.793], [0.703, 5.837, 17.275], [0.673, 4.159, 23.46], [6.419, 4.503, 17.124], [4.175, 4.16, 23.46], [0.674, 9.409, 23.461], [9.426, 1.75, 21.451], [6.108, 1.724, 17.814], [4.638, 3.355, 19.388], [7.674, 9.408, 23.46], [4.619, 1.601, 16.248], [3.992, 8.226, 16.56], [5.835, 0.065, 18.982], [4.176, 9.408, 23.46], [2.261, 6.355, 18.761], [5.925, 9.726, 21.641], [5.923, 1.752, 21.451], [9.426, 9.725, 21.64], [4.806, 10.023, 17.076], [2.295, 4.26, 18.46], [-0.049, 4.256, 18.576], [2.424, 8.258, 23.031], [4.171, 6.968, 23.398], [1.049, 10.197, 15.976], [9.426, 3.008, 23.033], [4.213, 8.842, 12.368], [4.175, 5.593, 21.93], [7.677, 4.159, 23.461], [7.677, 6.967, 23.401], [4.176, 1.718, 23.407], [9.525, 1.377, 19.348], [2.424, 4.477, 21.642], [3.189, 6.103, 16.619], [6.455, 8.689, 19.08], [9.426, 4.472, 21.638], [5.925, 3.008, 23.034], [9.426, 8.257, 23.032], [8.648, 3.166, 18.728], [0.675, 6.966, 23.404], [4.176, 0.346, 21.935], [2.419, 7.004, 21.447], [4.07, 6.139, 19.68], [0.676, 1.718, 23.406], [0.772, 0.199, 19.819], [5.894, 6.843, 19.305], [1.431, 10.336, 17.885], [2.427, 1.756, 21.452], [2.419, 8.403, 17.99], [1.938, 4.37, 16.364], [2.425, 3.01, 23.035], [9.905, 0.255, 17.787], [4.11, 0.56, 19.807], [5.066, 5.32, 15.931], [5.926, 4.476, 21.642], [5.926, 7.001, 21.449], [6.536, 3.534, 18.8], [7.281, 5.454, 19.617], [2.808, 8.644, 14.839], [0.68, 2.729, 19.553], [7.676, 0.343, 21.933], [0.674, 5.595, 21.931], [3.908, 3.573, 16.084], [5.408, 6.974, 17.336], [7.675, 1.717, 23.403], [0.676, 0.345, 21.934], [7.7, 0.544, 19.777], [7.677, 5.592, 21.931], [9.428, 7.001, 21.449], [5.925, 8.258, 23.03], [2.426, 9.729, 21.643], [1.47, 4.48, 14.42], [5.172, 5.881, 11.318], [9.319, 1.27, 15.366], [3.075, 3.388, 12.536], [3.816, 7.645, 13.661], [2.106, -0.031, 14.565], [0.262, 3.364, 16.778], [6.51, 10.181, 12.338], [0.391, 7.432, 13.605], [3.232, 5.982, 13.216], [0.884, 0.825, 13.377], [9.297, 8.182, 19.07], [8.844, 4.768, 15.136], [5.07, 7.23, 14.922]]}, "run_times": ["melt and quench of 2 cells with the learned potential PET-MAD, 64 runs (158 atoms): 2,617 to 5,335 s each on 4 vCPUs (AMD EPYC, Intel Xeon).", "r²SCAN relaxation, 125 runs (158 atoms): 124 to 1,173 s each on 16 vCPUs (AMD EPYC, Intel Xeon).", "HSE06 single point, 4 runs (158 atoms): 615 to 832 s each on 16 vCPUs (Intel Xeon)."]}